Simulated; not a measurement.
{"formula": "TlSe", "space_group": "I4/mcm", "property": "relaxed structure and ground state", "method": {"name": "r²SCAN+D3", "program": "dft", "in_general": "The crystal is relaxed with density functional theory in a plane-wave PAW code, using r²SCAN+D3, with spin. That is r²SCAN, a meta-GGA functional, with the D3(BJ) correction for dispersion forces. DFT starts from a learned potential's guess (PET-MAD or PET-OMat) where that lies near the starting structure, and from the starting structure too where the guess goes far. A few collinear magnetic orders are tried wherever a moment survives, and the relaxation keeps the starting symmetry unless such an order lowers it. All this is at 0 K, for perfectly ordered crystals, without zero-point energy, spin–orbit coupling or a Hubbard U. D3 adds an attraction between pairs of atoms, whose strength goes by their elements and their numbers of neighbours. It is used with Becke–Johnson damping and without its three-body term. D4 has one, but its pair terms differ too, since they depend on charges and have other fitted numbers. In the binding between layers, chains or molecules, that difference outweighed the triples in about half of 38 crystals that we compared. For some elements the pairs' strength can change abruptly with the number of neighbours, which put steps of up to 75 meV per atom in the energies of their measured crystals as we scaled the cells. Such steps turned up with Cr, Mn, Fe, Co, Ni, Ge, Mo, Tc, Ru, Pd, In, Sn, W, Re, Tl and Pb, though seldom with some of them.", "caveats": ["Spin–orbit coupling, which is left out, may narrow or close this gap. In our tests on 202 insulators with thallium, pooled over methods from PBE and r²SCAN to hybrids and G₀W₀, it took 0.15 eV off the gap in the median, and up to 1.0."]}, "notes": ["The dispersion term of r²SCAN+D3 can change abruptly with an atom's number of neighbours. As we scaled measured crystals' cells, this put steps of up to 6 meV per atom in the energies of some with Tl. We didn't check this crystal or its elements' references for such a step. One could make its cell and energy wrong."], "structure": {"cell": {"a": 8.048, "c": 7.037}, "sites": [["Tl", "4a", 0, 0, 0.25], ["Tl", "4b", 0, 0.5, 0.25], ["Se", "8h", 0.1793, 0.6793, 0]], "relaxed_in": "r²SCAN+D3", "starting_structure": "a measured one from the Crystallography Open Database", "before_relaxation": {"space_group": "I4/mcm", "cell": {"a": 8.02, "c": 6.971}, "sites": [["Tl", "4a", 0, 0, 0.25], ["Tl", "4b", 0, 0.5, 0.25], ["Se", "8h", 0.1784, 0.6784, 0]]}}, "values": {"volume_Å3_per_atom": 28.48, "density_g_per_cm3": 8.26, "formation_energy_eV_per_atom": -0.377, "band_gap_eV": 0.22, "least_direct_gap_eV": 0.87, "magnetic_order": "none"}, "measured": ["Measured at an unlisted temperature: a = 8.020 Å and c = 6.971 Å (Bradtmöller et al., Zeitschrift für anorganische und allgemeine Chemie 620, 1073, 1994; COD 1523293). The relaxed volume is 1.6% larger. In the measured cell, the relaxed fractional coordinates put every atom within 0.01 Å of its measured place."], "notes_on_the_results": {"notes": ["Relaxed TlSe: space group I4/mcm, 8 atoms in the primitive cell, 28.48 Å³ per atom, 8.26 g/cm³", "Neighbours: Tl1 has 8 Se at 3.44 Å and 2 Tl at 3.52 Å. Tl2 has 4 Se at 2.69 Å [TlSe₄ tetrahedron, angles 98 to 115°]. Se has 6 Tl (2 at 2.69 and 4 at 3.44 Å, the nearest two 82° apart).", "Formation energy: −0.377 eV per atom, from hcp Tl (space group P6_3/mmc) and trigonal Se (space group P3_121).", "Magnetism: no moments survive from a start with parallel spins.", "Band gap (r²SCAN+D3): 0.22 eV, indirect, from the zone-boundary point k = (1, 0, 0) to a point near k = (0.5, 0.5, 0.26). The least direct gap is 0.87 eV, at a point near k = (0, 0, 0.86). Spin–orbit coupling, which is left out, may narrow or close this gap. In our tests on 202 insulators with thallium, pooled over methods from PBE and r²SCAN to hybrids and G₀W₀, it took 0.15 eV off the gap in the median, and up to 1.0. Here k is in the reciprocal axes of the conventional cell."]}, "run_times": {"this_calculation": ["r²SCAN+D3 single point, 3 runs (8 atoms, 45 k-points): from 3 s (light settings) to 34 s (spin-polarised) on 4 vCPUs, summing to 44 s.", "r²SCAN+D3 relaxation, 2 runs (8 atoms): 38 s (72 k-points, 6 steps) and 40 s (192 k-points, 4 steps) on 4 vCPUs (AMD EPYC).", "r²SCAN+D3 single point with band energies, 5 runs (8 atoms, 5×5×5 k-mesh): from 6 s (bands at 10 k-points) to 12 s (bands at 60 k-points) on 4 vCPUs (AMD EPYC), summing to 40 s.", "s-dftd3, D3 dispersion energies at several volumes (8 atoms): 1 s on 4 vCPUs (AMD EPYC).", "Together these used 11 vCPU-minutes."]}}